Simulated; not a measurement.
{"formula": "Ca3Ag8Al", "space_group": "R3m", "property": "relaxed structure and formation energy", "method": {"name": "r²SCAN", "program": "dft", "known_error": "On alloys and other crystals with few anions or none in our tests, it missed measured formation enthalpies by 0.05 eV per atom and volumes by 1.5% on average. Its competing phases and elements may have used any of our builds. Put on one zero, their energies agreed within 0.13 meV per atom in nine of ten, but about one magnetic run in fifty ended in another state."}, "notes": ["A learned potential took the relaxation's first steps, and DFT finished it. No distortion of lower symmetry was looked for, except any that an order of spins or orbitals brings, so the crystal may be unstable against one.", "The hull is built from a list of measured and predicted phases of these elements, in the same method. Most of those were relaxed by a learned potential and then loosely by DFT, which in a few left the potential's cell as it was.", "In our tests the cohesive energies of 22 transition metals missed by 0.4 eV per atom on average, and a compound carries its elements' errors in proportion.", "The states at the Fermi level are averaged over about 0.1 eV.", "A label such as Ca1 counts that element's sites, in the structure's order.", "The formation energy is relative to fcc Ca, fcc Ag and fcc Al.", "Our list of phases has no other structure of this formula, so none was compared."], "values": {"formation_energy_eV_per_atom": -0.178, "energy_above_hull_meV_per_atom": 77, "cohesive_energy_eV_per_atom": 2.91, "band_gap_eV": 0.0, "states_at_fermi_level_per_eV_per_atom": 0.4, "unenhanced_sommerfeld_coefficient_mJ_per_K2_per_mol_of_atoms": 0.94, "density_g_per_cm3": 6.68, "volume_Å3_per_atom": 20.93, "magnetic_order": "none", "dimensions_of_bonding": 3, "is_polar": true, "nearest_neighbours_Å": {"Ag–Ag": 2.79, "Ag–Al": 3.09, "Ca–Ag": 3.14}, "neighbours": {"Ca1": "12 Ag (3 at 3.14, 3 at 3.26 and 6 at 3.38 Å), 3 Al at 3.32 Å and 1 Ca at 3.59 Å", "Ca2": "12 Ag (6 at 3.28, 3 at 3.30 and 3 at 3.37 Å) and 4 Ca (3 at 3.57 and 1 at 3.59 Å)", "Ca3": "12 Ag (6 at 3.15, 3 at 3.35 and 3 at 3.62 Å), 1 Al at 3.37 Å and 3 Ca at 3.57 Å", "Ag1": "6 Ag (3 at 2.79 and 3 at 2.81 Å), 3 Al at 3.25 Å and 3 Ca at 3.26 Å [icosahedron]", "Ag2": "6 Ag (3 at 2.84 and 3 at 2.85 Å) and 6 Ca (3 at 3.30 and 3 at 3.35 Å) [icosahedron]", "Ag3": "6 Ag (2 at 2.79, 3 at 2.81 and 1 at 2.85 Å), 1 Al at 3.09 Å and 5 Ca (2 at 3.28, 2 at 3.38 and 1 at 3.62 Å) [icosahedron]", "Ag4": "6 Ag (3 at 2.79, 2 at 2.82 and 1 at 2.84 Å), 4 Ca (1 at 3.14, 2 at 3.15 and 1 at 3.37 Å) and 2 Al at 3.41 Å [icosahedron]", "Al": "12 Ag (3 at 3.09, 3 at 3.25 and 6 at 3.41 Å) and 4 Ca (3 at 3.32 and 1 at 3.37 Å)"}, "lowest_mixture_of_other_formulas": [{"formula": "CaAg2", "space_group": "Imma", "share_of_atoms": 0.361, "formation_energy_eV_per_atom": -0.28, "structure_is_from": "the Materials Project"}, {"formula": "Ca2Ag7", "space_group": "Cmcm", "share_of_atoms": 0.333, "formation_energy_eV_per_atom": -0.218, "structure_is_from": "the Materials Project"}, {"formula": "Ca2Ag6Al3", "space_group": "R-3c", "share_of_atoms": 0.306, "formation_energy_eV_per_atom": -0.268, "structure_is_by_analogy": true}], "energy_above_that_mixture_meV_per_atom": 77}, "structure": {"cell": {"a": 5.602, "c": 27.732}, "sites": [["Ca", "3a", 0, 0, 0], ["Ca", "3a", 0, 0, 0.1296], ["Ca", "3a", 0, 0, 0.5178], ["Ag", "3a", 0, 0, 0.3186], ["Ag", "3a", 0, 0, 0.8191], ["Ag", "9b", 0.1671, 0.8329, 0.4013], ["Ag", "9b", 0.1675, 0.8325, 0.903], ["Al", "3a", 0, 0, 0.6395]], "relaxed_in": "r²SCAN", "before_relaxation": {"source": "a calculated one from the Alexandria database", "space_group": "R3m", "cell": {"a": 5.656, "c": 28.036}, "sites": [["Ca", "3a", 0, 0, 0], ["Ca", "3a", 0, 0, 0.1292], ["Ca", "3a", 0, 0, 0.5179], ["Ag", "3a", 0, 0, 0.3187], ["Ag", "3a", 0, 0, 0.8191], ["Ag", "9b", 0.1671, 0.8329, 0.4011], ["Ag", "9b", 0.1675, 0.8325, 0.9031], ["Al", "3a", 0, 0, 0.6398]]}}, "notes_on_the_results": {"notes": ["No lower state came from starting with parallel spins."]}, "run_times": {"relaxation_and_ground_state": ["The learned potential PET-MAD, first guess at the structure, which DFT may not use (12 atoms): 11 s on 4 vCPUs (Intel Xeon).", "r²SCAN single point, 5 runs (12 atoms): from 24 s (32 k-points, spin-polarised) to 65 s (196 k-points, spin-polarised, light settings) on 4 vCPUs (Intel Xeon), summing to 3.6 min.", "r²SCAN relaxation, 2 runs (12 atoms, 5 steps): 11 s (392 k-points) and 24 s (196 k-points) on 16 vCPUs.", "r²SCAN single point with band energies (12 atoms, 196 k-points, bands at 98 k-points): 21 s on 16 vCPUs (Intel Xeon).", "Together these used 30 vCPU-minutes."]}}